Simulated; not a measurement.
{"formula": "Lu6IrO12", "space_group": "R-3", "property": "vacancy", "of": {"defect": "Ir vacancy", "charge": 0}, "method": {"name": "r²SCAN supercell, relaxed in a fixed cell", "program": "dft", "known_error": "In 25 pure metals the vacancy's energy was 0.3 eV from the measured one on average and up to 1.1 eV off, and five vacancies other than O's in compounds with a gap were 0.2 to 1.1 eV too low; no alloy or metallic compound was checked, and of magnetic compounds only two oxides, whose O vacancies were 0.3 and 0.9 eV too high."}, "notes": ["It is in an antiferromagnetic supercell of 114 atoms that repeats every 9.6 Å.", "In the compound the chemical potential of Ir is at most its element's, and wherever it is lower, the vacancy costs less by as much.", "Only the neutral defect was calculated, though in a crystal with a gap a charged one may cost less.", "The values leave out spin–orbit coupling.", "The remaining notes are on the crystal's structure and ground state.", "With spin–orbit coupling a gap in r²SCAN is usually too narrow, so it needn't be nearer the real one than the gap without.", "The magnetic orders were compared without spin–orbit coupling, which is strong on Ir, and can change which is lowest.", "r²SCAN can choose the wrong magnetic order, or give one to a crystal that really has none."], "caution": "The crystal's structure or ground state is in some doubt; see the notes after the results.", "structure": {"cell": {"a": 9.59, "c": 9.107}, "sites": [["Lu", "18f", 0.0408, 0.2541, 0.6431], ["Ir", "3a", 0, 0, 0], ["O", "18f", 0.0311, 0.2217, 0.399], ["O", "18f", 0.0381, 0.1879, 0.8871]], "relaxed_in": "r²SCAN", "starting_structure": "a guess, made by putting other elements into another crystal's structure, and relaxing or resizing it with learned potentials"}, "values": {"formation_energy_with_its_atom_put_in_its_element_eV": 9.1, "the_same_with_no_atom_moved_eV": 11.99, "element_as": "fcc Ir (space group Fm-3m)", "change_of_net_moment_muB": 3.0}, "ground_state": {"method": "r²SCAN", "program": "dft", "energy_above_hull_meV_per_atom": 0, "magnetic_order": "antiferromagnetic"}, "notes_on_the_results": {"notes": ["Relaxing moves the nearest atoms: 6 O by between 1.26 Å inwards and 0.36 Å outwards. That counts only the distance from the site, and the whole move is up to 1.92 Å. The distances that shorten by 0.4 Å or more, to under 3.6 Å, are 2 O–O from 2.64 to 1.42 Å, 1 Lu–O from 4.02 to 3.48 Å, 2 Lu–O from 4.74 to 3.49 Å, 1 O–O from 2.86 to 2.33 Å, 1 O–O from 3.89 to 2.47 Å, 1 O–O from 3.69 to 3.28 Å and 1 more, which may include new bonds.", "The crystal's gap in r²SCAN is 0.87 eV, and the vacancy leaves no level deep in it, and no free electrons or holes. Its empty levels lie down to about 0.2 eV under the conduction band, and its filled levels lie up to about 0.2 eV above the valence band.", "A learned potential (PET-OMat) gave DFT its first guess. It also pushed the atoms around this vacancy to look for other minima, and the lowest that it reached in that way led DFT to a higher form. Six further starting structures for DFT had a new bond or two between the vacancy's anions, or one anion moved into the empty site. One of the second kind gave the lowest form. Also relaxed: the same site from a starting structure with bonded anions, 0.06 eV higher (its largest move is O's 1.07 Å, its shortest new contact is O–O at 1.35 Å and its highest filled level lies about 0.3 eV above the valence band); the same site from a starting structure with bonded anions, 0.22 eV higher (its largest move is O's 1.45 Å, its shortest new contact is O–O at 1.33 Å and its highest filled level lies about 0.4 eV above the valence band); the same site from a pushed guess, 0.32 eV higher (its largest move is O's 1.21 Å and its shortest new contact is O–O at 1.27 Å); the same site from a starting structure with bonded anions, 0.34 eV higher; the same site from the undistorted crystal, 1.15 eV higher; the same site from a starting structure with bonded anions, 1.32 eV higher.", "The remaining notes are on the crystal's structure and ground state.", "The ground state's band edges weren't searched for again with spin–orbit coupling, so its gap with that may be too wide.", "Without a U, the gap in r²SCAN of a compound with moments on an open d shell can be several times too narrow."]}, "run_times": {"this_property": ["The learned potential PET-OMat, relaxations of a supercell with a vacancy (113 atoms, 1 defect position): 53 s on 16 vCPUs (Intel Xeon).", "r²SCAN relaxation in a fixed cell, 9 runs (12 k-points, spin-polarised): from 3.9 min (113 atoms, 7 steps) to 25 min (113 atoms, 17 steps) on 16 vCPUs (AMD EPYC), summing to 1.7 h.", "r²SCAN single point, 7 runs (spin-polarised): from 28 s (38 atoms, 36 k-points) to 13 min (113 atoms, 36 k-points) on 16 vCPUs (AMD EPYC), summing to 31 min.", "Together these used 36 vCPU-hours.", "Its runs, timed or not, include those on the perfect crystal, but not any shared ones behind its element's energy."]}}